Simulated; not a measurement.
{"formula": "C10H18Cu3N4O16P4", "space_group": "P-1", "property": "electric field gradients and quadrupole couplings", "method": {"name": "r²SCAN+rVV10", "program": "dft", "known_error": "In our tests on 74 crystals, none a known magnet or with a U, 83 quadrupole couplings lay typically 10% from the measured ones, but small ones can be far off, and in four salts with nearly degenerate d orbitals Fe's Mössbauer splittings were mostly 1.6 to 3 times too large."}, "notes": ["The gradients are for atoms at rest. Vzz is the tensor's principal value of largest size. A coupling is the size of eQVzz/h, for the isotope's tabulated quadrupole moment Q (Stone, IAEA, INDC(NDS)-0833, 2021). A site's number counts its element's sites in the structure's order.", "The gradients are those of the magnetic state, whose order, uneven filling of the orbitals or slight distortion can give a site a gradient or an asymmetry that the structure's symmetry forbids. Where it makes a site's atoms differ, the largest is given. An NQR line leaves out the hyperfine field of that order, which would split it.", "Our tests had no ²H, and no ¹⁴N in a molecule. Where water or a CH₃, NH₃ or NH₄ group turns, a measured coupling is an average, and can be far smaller.", "The remaining notes are on the crystal's structure and ground state.", "r²SCAN binds monovalent Cu in oxides too weakly against divalent Cu and the metal, by about 0.1 eV for each Cu atom in our test against measurement. So it makes Cu₂O unstable against CuO and Cu, though the real one is stable.", "Without a U, the gap in r²SCAN+rVV10 of a compound with moments on an open d shell can be several times too narrow.", "r²SCAN+rVV10 can choose the wrong magnetic order, or give one to a crystal that really has none."], "caution": "Some of these results are doubtful; see the notes after them.", "structure": {"cell": {"a": 7.274, "b": 8.136, "c": 9.509, "alpha": 105.23, "beta": 107.3, "gamma": 100.9}, "sites": [["N", "2i", 0.143, 0.4171, 0.9035], ["N", "2i", 0.2704, 0.6326, 0.8377], ["H", "2i", -0.0199, 0.0033, 0.6933], ["H", "2i", 0.0438, 0.5655, 0.6126], ["H", "2i", 0.1119, 0.724, 0.3116], ["H", "2i", 0.1266, 0.3387, 0.971], ["H", "2i", 0.2138, 0.0575, 0.7314], ["H", "2i", 0.3081, 0.5825, 0.5223], ["H", "2i", 0.3108, 0.8918, 0.8476], ["H", "2i", 0.4085, 0.6232, 0.0679], ["H", "2i", 0.4755, 0.1539, 0.0379], ["Cu", "1a", 0, 0, 0], ["Cu", "2i", 0.4188, 0.2455, 0.5675], ["C", "2i", 0.0192, 0.3891, 0.7537], ["C", "2i", 0.0981, 0.5267, 0.7129], ["C", "2i", 0.2932, 0.5649, 0.9527], ["C", "2i", 0.4006, 0.7989, 0.8493], ["C", "2i", 0.4841, 0.7833, 0.718], ["P", "2i", 0.3357, 0.3491, 0.2735], ["P", "2i", 0.3786, 0.9907, 0.2633], ["O", "2i", 0.1111, 0.032, 0.7751], ["O", "2i", 0.1539, 0.2487, 0.1225], ["O", "2i", 0.2137, 0.9098, 0.1015], ["O", "2i", 0.2933, 0.3667, 0.4254], ["O", "2i", 0.2953, 0.0212, 0.3959], ["O", "2i", 0.3286, 0.7122, 0.5655], ["O", "2i", 0.4345, 0.5296, 0.2682], ["O", "2i", 0.4723, 0.1198, 0.7179]], "relaxed_in": "r²SCAN+rVV10", "starting_structure": "a measured one from the Crystallography Open Database"}, "values": {"sites": {"N1": {"Vzz_1e21_V_per_m2": 2.99, "asymmetry": 0.93, "isotope": "14N", "quadrupole_coupling_size_MHz": 1.48, "highest_NQR_line_MHz": 1.45}, "N2": {"Vzz_1e21_V_per_m2": -4.48, "asymmetry": 0.06, "isotope": "14N", "quadrupole_coupling_size_MHz": 2.21, "highest_NQR_line_MHz": 1.69}, "H1": {"Vzz_1e21_V_per_m2": 3.79, "asymmetry": 0.13, "isotope": "2H", "quadrupole_coupling_size_MHz": 0.262, "highest_NQR_line_MHz": 0.205}, "H2": {"Vzz_1e21_V_per_m2": 3.02, "asymmetry": 0.09, "isotope": "2H", "quadrupole_coupling_size_MHz": 0.209, "highest_NQR_line_MHz": 0.162}, "H3": {"Vzz_1e21_V_per_m2": 2.87, "asymmetry": 0.08, "isotope": "2H", "quadrupole_coupling_size_MHz": 0.199, "highest_NQR_line_MHz": 0.153}, "H4": {"Vzz_1e21_V_per_m2": 2.67, "asymmetry": 0.14, "isotope": "2H", "quadrupole_coupling_size_MHz": 0.184, "highest_NQR_line_MHz": 0.145}, "H5": {"Vzz_1e21_V_per_m2": 3.84, "asymmetry": 0.12, "isotope": "2H", "quadrupole_coupling_size_MHz": 0.266, "highest_NQR_line_MHz": 0.207}, "H6": {"Vzz_1e21_V_per_m2": 2.98, "asymmetry": 0.17, "isotope": "2H", "quadrupole_coupling_size_MHz": 0.206, "highest_NQR_line_MHz": 0.163}, "H7": {"Vzz_1e21_V_per_m2": 2.56, "asymmetry": 0.08, "isotope": "2H", "quadrupole_coupling_size_MHz": 0.177, "highest_NQR_line_MHz": 0.136}, "H8": {"Vzz_1e21_V_per_m2": 2.77, "asymmetry": 0.09, "isotope": "2H", "quadrupole_coupling_size_MHz": 0.191, "highest_NQR_line_MHz": 0.148}, "H9": {"Vzz_1e21_V_per_m2": 2.68, "asymmetry": 0.08, "isotope": "2H", "quadrupole_coupling_size_MHz": 0.185, "highest_NQR_line_MHz": 0.143}, "Cu1": {"Vzz_1e21_V_per_m2": -15.4, "asymmetry": 0.07, "Vzz_axis": "at 88° to its shortest bond (to O)", "isotope": "63Cu", "quadrupole_coupling_size_MHz": 82.2, "highest_NQR_line_MHz": 41.1}, "Cu2": {"Vzz_1e21_V_per_m2": -11.0, "asymmetry": 0.05, "Vzz_axis": "at 85° to its shortest bond (to O)", "isotope": "63Cu", "quadrupole_coupling_size_MHz": 58.6, "highest_NQR_line_MHz": 29.3}, "C1": {"Vzz_1e21_V_per_m2": -2.69, "asymmetry": 0.26}, "C2": {"Vzz_1e21_V_per_m2": -2.58, "asymmetry": 0.49}, "C3": {"Vzz_1e21_V_per_m2": -2.3, "asymmetry": 0.06}, "C4": {"Vzz_1e21_V_per_m2": 3.73, "asymmetry": 0.43}, "C5": {"Vzz_1e21_V_per_m2": 3.5, "asymmetry": 0.34}, "P1": {"Vzz_1e21_V_per_m2": 0.71, "asymmetry": 0.97}, "P2": {"Vzz_1e21_V_per_m2": -0.94, "asymmetry": 0.37}, "O1": {"Vzz_1e21_V_per_m2": -15.2, "asymmetry": 0.73, "isotope": "17O", "quadrupole_coupling_size_MHz": 9.39, "highest_NQR_line_MHz": 2.6}, "O2": {"Vzz_1e21_V_per_m2": 9.2, "asymmetry": 0.34, "isotope": "17O", "quadrupole_coupling_size_MHz": 5.7, "highest_NQR_line_MHz": 1.67}, "O3": {"Vzz_1e21_V_per_m2": 8.9, "asymmetry": 0.26, "isotope": "17O", "quadrupole_coupling_size_MHz": 5.51, "highest_NQR_line_MHz": 1.63}, "O4": {"Vzz_1e21_V_per_m2": 8.48, "asymmetry": 0.8, "isotope": "17O", "quadrupole_coupling_size_MHz": 5.25, "highest_NQR_line_MHz": 1.43}, "O5": {"Vzz_1e21_V_per_m2": 8.46, "asymmetry": 0.82, "isotope": "17O", "quadrupole_coupling_size_MHz": 5.23, "highest_NQR_line_MHz": 1.43}, "O6": {"Vzz_1e21_V_per_m2": 16.2, "asymmetry": 0.89, "isotope": "17O", "quadrupole_coupling_size_MHz": 10.0, "highest_NQR_line_MHz": 2.7}, "O7": {"Vzz_1e21_V_per_m2": 9.58, "asymmetry": 0.18, "isotope": "17O", "quadrupole_coupling_size_MHz": 5.93, "highest_NQR_line_MHz": 1.77}, "O8": {"Vzz_1e21_V_per_m2": 9.3, "asymmetry": 0.6, "isotope": "17O", "quadrupole_coupling_size_MHz": 5.76, "highest_NQR_line_MHz": 1.63}}}, "ground_state": {"method": "r²SCAN+rVV10", "program": "dft", "energy_above_hull_meV_per_atom": 209, "magnetic_order": "ferrimagnetic", "kind_of_order_is_decided_in_this_method": false}, "notes_on_the_results": {"notes": ["By Löwdin's projections, Cu1's d orbitals hold 9.24 electrons, and dxy + dx²−y² − (dxz + dyz)/2 − dz² is −0.67, with z along the axis of Vzz; Cu2's d orbitals hold 9.26 electrons, and dxy + dx²−y² − (dxz + dyz)/2 − dz² is −0.63, with z along the axis of Vzz. These counts move charge from anions to cations, so they compare only between sites with like neighbours, and to about 0.03 electron. A positive imbalance makes Vzz more positive, but uneven p orbitals, which aren't counted, often outweigh it.", "Where the asymmetry is near 1, Vzz's sign and axis say little.", "The remaining notes are on the crystal's structure and ground state.", "The magnetic order is undecided, since the lowest states are too close to rank with confidence."]}, "run_times": {"this_property": ["r²SCAN+rVV10 single point with electric field gradients (55 atoms, 96 k-points, spin-polarised): 1.7 min on 16 vCPUs (AMD EPYC).", "r²SCAN+rVV10 single point (55 atoms, 96 k-points, spin-polarised): 2.2 min on 16 vCPUs (AMD EPYC).", "Together these used 63 vCPU-minutes."]}}